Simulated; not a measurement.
{"property": "hyperfine couplings of a paramagnetic defect, as ESR and ENDOR would see them", "host": "rutile GeO₂", "formula": "GeO2", "defect": "Au on a site of Ge", "symbol": "Au_Ge", "charge": -1, "spin_S": "1", "method": "Every coupling is calculated by DFT, and not measured, in the plane-wave PAW program VASP 6.6.1 (a patched build), with the tensors as in Szász, Hornos, Marsman and Gali (Phys. Rev. B 88, 075202). Each is under its method's name: the screened hybrid HSE06; DD-PBE0, an unscreened hybrid with a share of 1/ε∞ = 0.249 of exact exchange (with ε∞ from r²SCAN in our DFT code); the meta-GGA r²SCAN; or the GGA PBEsol. With less exact exchange a trapped carrier tends to spread further. The cell has 144 sites, on r²SCAN's lattice from our DFT code, with the Γ point alone, a cutoff of 400 eV and the PAW files Au, Ge_d_GW and O. The starting structure and the spin came from an earlier search over sites, shapes and spins, in r²SCAN and HSE06 in our DFT code. HSE06 relaxed it at that spin, aiming at forces under 0.05 eV/Å. Each method was then made self-consistent at that one structure and spin, from HSE06's orbitals. The contact term includes VASP's perturbative term for the core's polarisation at Au and O, which VASP finds with a GGA's potential in every method. It leaves out the frozen core's polarisation at Ge. No quadrupole coupling is given for Au, as the field gradient there depends too much on the PAW file or on spin–orbit coupling. No zero-field splitting is given, since this method can't give one for spins on heavier atoms or on separate anions. The calculation is scalar-relativistic, with no spin–orbit coupling, and so has no g shift and no orbital term. It has no vibrations either. Nuclear spins, moments and abundances are from EasySpin's table, after Stone (IAEA INDC(NDS)-0658 and 0650).", "lab_check": "For transition-metal guests' own nuclei, the method missed its check against 28 measured couplings: HSE06's median error in a coupling's size was 39%, with 8 within 30%. DD-PBE0's was 39%, r²SCAN's 51% and PBEsol's 48%. Even the 16 d³ and d⁵ ions of V to Fe, which have little orbital moment, were all too small in size in HSE06, by 30 to 57%. The 5 d⁷ and d⁸ ions of Co, Ni and Cu, whose orbital term is left out, were all too large, by 15 to 216%. For nuclei other than transition-metal guests' own, the method passed its check against 73 measured couplings of 45 centres: HSE06's median error in a coupling's size was 7%, with 65 within 30%. DD-PBE0's was 7%, r²SCAN's 10% and PBEsol's 19%. HSE06's median error in 16 measured quadrupole couplings' sizes was 8%, and 58 of 71 centres had the point group of their source's model. Signs weren't checked, and many of the measured values were read from abstracts or from others' tables. Another 8 measured centres have no finished calculation.", "known_error": "In tests in HSE06 on a few centres, the largest coupling of the atom with the most spin changed by up to 7% in a cell twice as large (5 centres, in SiC, AlN, Si₃N₄ and HfO₂), by up to 3% with a higher cutoff and finer grids (9 centres), and by under 1% when relaxed further (10). In the first two of those tests, weaker couplings changed by up to 11% and 6%. All of those were at the Γ point. For five more centres in smaller cells of InGaZnO₄, In₂O₃ and ZnO, three of them at a mean-value point, the higher cutoff and finer grids changed none by over 4%. In narrower gaps the spin reaches further, and the errors are larger: for Se⁺ in Si, in PBEsol, 512 sites on a mesh changed the nearest Si's coupling by about 20%, and a weaker one by over a factor of two. Each PAW file was tested on a few small radicals or free ions, against all-electron X2C in PySCF in the same functional, with the coupling's operator by our own code. Each isotope below has VASP's error in a for the worst test with s-like spin, and for the worst with pure p or d spin, whose a comes from polarisation alone, where there was such a test. Those errors are percentages of the all-electron HSE06 value, and a positive one lies on the side away from zero. With p or d spin, much of r²SCAN's and PBEsol's difference from HSE06 in a is this error in the core's treatment, so b and the atoms' spins compare the functionals more fairly. The field gradients weren't tested in that way. Quadrupole couplings of B, Zn, Ga, Ge and In may be somewhat off. Searching 47 defects again, with three times the random moves, found a state that was over 0.1 eV lower at 5 of their 154 stable charges (3%), all in oxides.", "definitions": "Couplings are for H = S·A·I, with the state's whole spin S, and include the sign of the isotope's magnetic moment. The isotropic part a is the contact term. The axial part b is half of the dipolar principal value of largest size, so an axial tensor has a + 2b along its axis and a − b across it. At g = 2, 28.0 MHz splits a line by 1 mT. Vzz is the electric field gradient's principal value of largest size, and η is |Vxx − Vyy|/|Vzz|. In the methods other than HSE06, b and Vzz are from the principal values whose axes lie nearest to HSE06's. An atom's spin is the net spin, in electrons, of all the space that is nearer to it than to any other atom, so a vacancy's is shared among its neighbours. The parts by angular momentum are those within its PAW sphere, which misses much of a diffuse orbital and can take in some of a neighbour's. Places are in Å from the defect's middle. They and the axes are in the Cartesian frame of the primitive cell below. A small v is a vacancy.", "notes": ["Another state, with S = 0, was relaxed too, and in HSE06 lies 0.29 eV above this one.", "Spin lies in the d shell of Au. Except in high-spin d⁵ and octahedral d³, the missing orbital term can change its couplings by up to a factor of three, or even their sign."], "structure_in_HSE06": {"in_words": "One Au lies on a 6-fold site of Ge, with 6 O at 2.07 to 2.08 Å.", "atoms_as_element_x_y_z_spin": ["Au 0.00 0.00 0.00 1.05", "O -1.46 -1.46 0.00 0.12", "O 1.46 1.46 0.00 0.12", "O 0.91 -0.91 1.63 0.15", "O -0.91 0.91 1.63 0.15", "O -0.91 0.91 -1.63 0.15", "O 0.91 -0.91 -1.63 0.15"]}, "spin_on_all_atoms_by_element": {"HSE06": {"Au": 1.05, "Ge": 0.02, "O": 0.93}, "DD-PBE0": {"Au": 1.05, "Ge": 0.02, "O": 0.93}, "r²SCAN": {"Au": 1.0, "Ge": 0.04, "O": 0.96}, "PBEsol": {"Au": 0.91, "Ge": 0.09, "O": 1.01}}, "isotopes": {"¹⁹⁷Au": {"I": "3/2", "γ/2π_MHz/T": 0.741, "Q_barn": 0.547, "natural_abundance_percent": 100.0, "tests_on_radicals": {"with pure d spin": {"all_electron_a_in_HSE06_MHz": -179, "VASP's_error_percent": {"HSE06": -9, "PBEsol": 14}}, "with s-like spin": {"all_electron_a_in_HSE06_MHz": 2786, "VASP's_error_percent": {"HSE06": 5, "r²SCAN": 8, "PBEsol": 12}}, "VASP's_error_in_b_in_HSE06_percent": 25}}, "¹⁷O": {"I": "5/2", "γ/2π_MHz/T": -5.774, "Q_barn": -0.0256, "natural_abundance_percent": 0.038, "tests_on_radicals": {"with s-like spin": {"all_electron_a_in_HSE06_MHz": -275, "VASP's_error_percent": {"HSE06": 3, "r²SCAN": 15, "PBEsol": 6}}, "with pure p spin": {"all_electron_a_in_HSE06_MHz": -58.8, "VASP's_error_percent": {"HSE06": 5, "r²SCAN": 69, "PBEsol": 19}}, "VASP's_error_in_b_in_HSE06_percent": 2}}, "⁷³Ge": {"I": "9/2", "γ/2π_MHz/T": -1.49, "Q_barn": -0.19, "natural_abundance_percent": 7.73, "tests_on_radicals": {"with s-like spin": {"all_electron_a_in_HSE06_MHz": -209, "VASP's_error_percent": {"HSE06": -3, "r²SCAN": -4, "PBEsol": 0}}, "with pure p spin": {"all_electron_a_in_HSE06_MHz": -60.2, "VASP's_error_percent": {"HSE06": -12, "r²SCAN": -18, "PBEsol": 1}}, "VASP's_error_in_b_in_HSE06_percent": -1}}}, "about_the_shells": "No symmetry was imposed on the runs. The approximate point group has those of the crystal's operations that keep the nearby atoms within 0.07 Å (0.2 Å in a flexible network, if its bonds match), and the main spins and their couplings within 15%, in HSE06 or on a mesh if one was run. Spins and tensors are averaged over it, since the supercell and its k-point often have less symmetry than the defect. Where they split like nuclei by more than that, the group found is too low. A shell is the nuclei of one element that lie about as far from the defect's middle and whose principal values match within about 5% of the largest, by symmetry or by chance. Its values are their mean, and its place, neighbours and axis are those of one of them. Only the defect's own atoms, those with the most spin and the most strongly coupled are given, and none that lies nearly as close to the defect's image in the next cell. The values are for one frozen structure, whose spin can be gathered on fewer atoms than ESR finds. A real centre that hops or tunnels between like distortions shows their average, and one on another of the host's sites may differ.", "approximate_point_group": "D2h", "shells": [{"nucleus": "¹⁹⁷Au", "count": 1, "role": "the defect's own and the one with the most spin in HSE06", "place_Å": "0.00 0.00 0.00", "neighbours": "6 O at 2.07 to 2.08 Å", "spin_on_each_atom": {"HSE06": 1.046, "DD-PBE0": 1.049, "r²SCAN": 1.001, "PBEsol": 0.906}, "spin_in_its_sphere_in_HSE06": {"s": -0.018, "p": -0.019, "d": 1.065}, "isotropic_a_MHz": {"HSE06": -142, "DD-PBE0": -142, "r²SCAN": -122, "PBEsol": -84.8}, "core's_part_of_a_in_HSE06_MHz": -96.5, "axial_b_MHz": {"HSE06": -2.34, "DD-PBE0": -2.34, "r²SCAN": -2.02, "PBEsol": -1.38}, "principal_values_in_HSE06_MHz": [-146, -140, -138], "axis_of_b_in_HSE06": "0.71 -0.71 0.00"}, {"nucleus": "¹⁷O", "count": 2, "place_Å": "-1.46 -1.46 0.00", "from_the_nearest_atom_with_the_most_spin_Å": 2.07, "neighbours": "2 Ge at 1.81 Å and 1 Au at 2.07 Å", "spin_on_each_atom": {"HSE06": 0.12, "DD-PBE0": 0.12, "r²SCAN": 0.121, "PBEsol": 0.114}, "spin_in_its_sphere_in_HSE06": {"s": 0.016, "p": 0.098}, "isotropic_a_MHz": {"HSE06": -71.6, "DD-PBE0": -71.6, "r²SCAN": -75.5, "PBEsol": -77.0}, "core's_part_of_a_in_HSE06_MHz": 7.27, "axial_b_MHz": {"HSE06": -10.2, "DD-PBE0": -10.2, "r²SCAN": -9.99, "PBEsol": -8.69}, "principal_values_in_HSE06_MHz": [-92.1, -61.6, -61.2], "axis_of_b_in_HSE06": "0.71 0.71 0.00", "quadrupole_coupling_eQVzz/h_MHz": {"HSE06": 8.32, "DD-PBE0": 8.31, "r²SCAN": 8.22, "PBEsol": 8.41}, "η_in_HSE06": 0.13}, {"nucleus": "¹⁷O", "count": 4, "place_Å": "0.91 -0.91 1.63", "from_the_nearest_atom_with_the_most_spin_Å": 2.08, "neighbours": "2 Ge at 1.82 to 1.84 Å and 1 Au at 2.08 Å", "spin_on_each_atom": {"HSE06": 0.151, "DD-PBE0": 0.15, "r²SCAN": 0.154, "PBEsol": 0.154}, "spin_in_its_sphere_in_HSE06": {"s": 0.012, "p": 0.129}, "isotropic_a_MHz": {"HSE06": -50.0, "DD-PBE0": -50.0, "r²SCAN": -51.3, "PBEsol": -40.5}, "core's_part_of_a_in_HSE06_MHz": 10.4, "axial_b_MHz": {"HSE06": -13.5, "DD-PBE0": -13.4, "r²SCAN": -13.5, "PBEsol": -13.0}, "principal_values_in_HSE06_MHz": [-76.9, -36.6, -36.3], "axis_of_b_in_HSE06": "0.37 -0.37 0.85", "quadrupole_coupling_eQVzz/h_MHz": {"HSE06": 8.31, "DD-PBE0": 8.29, "r²SCAN": 8.14, "PBEsol": 8.23}, "η_in_HSE06": 0.43}, {"nucleus": "¹⁷O", "count": 2, "place_Å": "-3.10 -3.10 0.00", "from_the_nearest_atom_with_the_most_spin_Å": 4.39, "neighbours": "3 Ge at 1.85 to 1.90 Å", "spin_on_each_atom": {"HSE06": 0.012, "DD-PBE0": 0.012, "r²SCAN": 0.014, "PBEsol": 0.017}, "spin_in_its_sphere_in_HSE06": {"s": 0.002, "p": 0.009}, "isotropic_a_MHz": {"HSE06": -9.75, "DD-PBE0": -9.7, "r²SCAN": -12.8, "PBEsol": -18.0}, "core's_part_of_a_in_HSE06_MHz": 0.58, "axial_b_MHz": {"HSE06": -1.07, "DD-PBE0": -1.06, "r²SCAN": -1.14, "PBEsol": -1.2}, "principal_values_in_HSE06_MHz": [-11.9, -8.7, -8.67], "axis_of_b_in_HSE06": "0.71 0.71 0.00", "quadrupole_coupling_eQVzz/h_MHz": {"HSE06": 7.69, "DD-PBE0": 7.67, "r²SCAN": 7.53, "PBEsol": 7.55}, "η_in_HSE06": 0.06}, {"nucleus": "⁷³Ge", "count": 2, "place_Å": "0.00 0.00 2.92", "from_the_nearest_atom_with_the_most_spin_Å": 2.92, "neighbours": "6 O at 1.82 to 1.94 Å", "spin_on_each_atom": {"HSE06": -0.001, "DD-PBE0": -0.001, "r²SCAN": -0.001, "PBEsol": 0.001}, "spin_in_its_sphere_in_HSE06": {"s": -0.003, "p": -0.001}, "isotropic_a_MHz": {"HSE06": 4.59, "DD-PBE0": 4.56, "r²SCAN": 4.64, "PBEsol": 3.64}, "axial_b_MHz": {"HSE06": -0.08, "DD-PBE0": -0.08, "r²SCAN": -0.1, "PBEsol": -0.14}, "principal_values_in_HSE06_MHz": [4.72, 4.61, 4.43], "axis_of_b_in_HSE06": "0.71 -0.71 0.00", "quadrupole_coupling_eQVzz/h_MHz": {"HSE06": -31.2, "DD-PBE0": -31.2, "r²SCAN": -29.1, "PBEsol": -27.8}, "η_in_HSE06": 0.12}, {"nucleus": "⁷³Ge", "count": 4, "place_Å": "-2.23 -2.23 1.45", "from_the_nearest_atom_with_the_most_spin_Å": 3.47, "neighbours": "6 O at 1.81 to 1.92 Å", "spin_on_each_atom": {"HSE06": 0.003, "DD-PBE0": 0.003, "r²SCAN": 0.004, "PBEsol": 0.007}, "spin_in_its_sphere_in_HSE06": {"s": 0.002, "p": 0.002, "d": 0.001}, "isotropic_a_MHz": {"HSE06": -3.22, "DD-PBE0": -3.2, "r²SCAN": -5.92, "PBEsol": -12.1}, "axial_b_MHz": {"HSE06": -0.2, "DD-PBE0": -0.2, "r²SCAN": -0.2, "PBEsol": -0.2}, "principal_values_in_HSE06_MHz": [-3.62, -3.04, -3.01], "axis_of_b_in_HSE06": "-0.30 -0.30 0.90", "quadrupole_coupling_eQVzz/h_MHz": {"HSE06": 31.8, "DD-PBE0": 31.9, "r²SCAN": 29.9, "PBEsol": 28.4}, "η_in_HSE06": 0.42}, {"nucleus": "⁷³Ge", "count": 4, "place_Å": "2.20 -2.21 1.46", "from_the_nearest_atom_with_the_most_spin_Å": 3.44, "neighbours": "6 O at 1.84 to 1.91 Å", "spin_on_each_atom": {"HSE06": 0.002, "DD-PBE0": 0.002, "r²SCAN": 0.002, "PBEsol": 0.002}, "spin_in_its_sphere_in_HSE06": {"d": 0.001}, "isotropic_a_MHz": {"HSE06": -0.41, "DD-PBE0": -0.41, "r²SCAN": -0.77, "PBEsol": -1.01}, "axial_b_MHz": {"HSE06": -0.12, "DD-PBE0": -0.12, "r²SCAN": -0.12, "PBEsol": -0.14}, "principal_values_in_HSE06_MHz": [-0.65, -0.33, -0.24], "axis_of_b_in_HSE06": "-0.65 0.65 0.40", "quadrupole_coupling_eQVzz/h_MHz": {"HSE06": 11.1, "DD-PBE0": 11.1, "r²SCAN": 10.4, "PBEsol": 10.3}, "η_in_HSE06": 0.84}], "agreement_between_methods": {"about": "Each is against HSE06. The overlap is 1 − Σ|s − s′|/Σ(|s| + |s′|) over all atoms, and is 1 where their spins are the same. The counts and the mean are over the shells above that have a principal value of 5 MHz or more in HSE06, and the mean is of the changes' sizes, in the principal value whose axis lies nearest to that of HSE06's largest. DD-PBE0 has nearly HSE06's share of exact exchange in this host, so their agreement is little test.", "DD-PBE0": {"overlap_of_the_atoms'_spins": 1.0, "shells_with_the_same_sign_of_a": "4 of 4", "same_strongest_shell": true, "mean_change_in_the_largest_principal_value_percent": 0}, "r²SCAN": {"overlap_of_the_atoms'_spins": 0.98, "shells_with_the_same_sign_of_a": "4 of 4", "same_strongest_shell": true, "mean_change_in_the_largest_principal_value_percent": 11}, "PBEsol": {"overlap_of_the_atoms'_spins": 0.93, "shells_with_the_same_sign_of_a": "4 of 4", "same_strongest_shell": false, "mean_change_in_the_largest_principal_value_percent": 32}}, "host_crystal": {"space_group": "P4_2/mnm", "primitive_cell_Å": ["0.0000 0.0000 2.8701", "4.4116 0.0000 0.0000", "0.0000 4.4116 0.0000"], "supercell_matrix": [[3, 0, 2], [-3, 2, 0], [-3, 0, 2]], "nearest_image_Å": 12.3}, "run_times": ["a rough start in PBEsol or PBEsol+U, an HSE06 relaxation, and the couplings in HSE06 and then in the three other methods, in VASP (144 atoms): 4,674 s on 16 vCPUs (AMD EPYC).", "a rough start in PBEsol or PBEsol+U and an HSE06 relaxation of the other state, in VASP (144 atoms): 2,858 s on 16 vCPUs (Intel Xeon)."]}